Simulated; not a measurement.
{"formula": "Hf2Ag", "space_group": "I4/mmm", "property": "vacancy", "of": {"defect": "Hf vacancy", "ends_as": "Ag on Hf's site beside a vacancy of Ag", "charge": 0}, "method": {"name": "r²SCAN supercell, relaxed in a fixed cell", "program": "dft", "known_error": "In 25 pure metals the vacancy's energy was 0.3 eV from the measured one on average and up to 1.1 eV off; no alloy or metallic compound was checked, and of magnetic compounds only two oxides, whose O vacancies were 0.3 and 0.9 eV too high."}, "notes": ["It is in a supercell of 54 atoms that repeats every 9.6 Å.", "In the compound the chemical potential of Hf is at most its element's, and wherever it is lower, the vacancy costs less by as much.", "The values leave out spin–orbit coupling."], "values": {"formation_energy_with_its_atom_put_in_its_element_eV": 2.91, "the_same_with_no_atom_moved_eV": 3.39, "element_as": "hcp Hf (space group P6_3/mmc)", "change_of_net_moment_muB": 0.0}, "structure": {"cell": {"a": 3.206, "c": 11.943}, "sites": [["Hf", "4e", 0, 0, 0.3353], ["Ag", "2a", 0, 0, 0]], "relaxed_in": "r²SCAN", "starting_structure": "a calculated one from the Materials Project"}, "ground_state": {"method": "r²SCAN", "program": "dft", "energy_above_hull_meV_per_atom": 0, "magnetic_order": "none"}, "notes_on_the_results": {"notes": ["Relaxing moves the nearest atoms: 4 Ag by 0.01 to 2.95 Å inwards; 8 Hf by 0.02 Å inwards on average. One Ag atom moves into the empty site and leaves its own, so the defect is an antisite beside a vacancy of Ag. The distances that shorten by 0.4 Å or more, to under 3.6 Å, are 2 Ag–Hf from 5.13 to 3.04 Å, 1 Ag–Hf from 4.01 to 3.04 Å, 1 Ag–Hf from 6.05 to 3.09 Å, 2 Ag–Hf from 5.44 to 3.24 Å and 1 Ag–Ag from 4.53 to 2.96 Å.", "A learned potential (PET-OMat) gave DFT its first guess, and found no other low minimum by pushing the atoms around this vacancy. The potential also relaxed nearby atoms of other elements into the empty site. Only its lowest result was a further starting structure for DFT, with one Ag moved in from 3.0 Å away. That led to the lowest form. A form with the site still empty could persist behind a barrier, which wasn't calculated. Such a search can miss a still lower form. Also relaxed: the same site from its first guess, 0.40 eV higher (its largest move is Ag's 0.12 Å)."]}, "run_times": {"this_property": ["The learned potential PET-OMat, relaxations of a supercell with a vacancy (53 atoms, 1 defect position): 25 s on 16 vCPUs (AMD EPYC).", "r²SCAN relaxation in a fixed cell (53 atoms, 3×3×3 k-mesh, 5 steps): 64 s on 16 vCPUs (AMD EPYC).", "r²SCAN single point, 4 runs (53 atoms): from 36 s (3×3×3 k-mesh) to 2.1 min (150 k-points) on 16 vCPUs (AMD EPYC), summing to 6.5 min.", "r²SCAN single point, 2 runs (3 atoms): 6 s (486 k-points) and 12 s (2,700 k-points) on 4 vCPUs (AMD EPYC).", "r²SCAN relaxation in a fixed cell, 2 runs (3×3×3 k-mesh): 3.0 min (53 atoms, 5 steps) and 6.0 min (54 atoms, 4 steps) on 16 vCPUs (Intel Xeon).", "r²SCAN single point, 3 runs (53 atoms): from 9.1 min to 21 min (both of those: 3×3×3 k-mesh, spin-polarised) on 16 vCPUs (Intel Xeon), summing to 45 min.", "Together these used 17 vCPU-hours.", "Its runs, timed or not, include those on the perfect crystal, but not any shared ones behind its element's energy.", "Besides those, the learned potential PET-OMat, relaxations with an atom of another element moved into the empty site: 7 min on 16 vCPUs (AMD EPYC), for 64 vacancies at once."]}}